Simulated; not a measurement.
{"formula": "Rh2S2IBr", "space_group": "Cm", "property": "effective masses", "method": {"name": "r²SCAN+rVV10 without spin–orbit coupling or phonons, as the bare bands' conductivity masses, averaged over each edge's carriers at 300 K", "program": "The DFT code and BoltzTraP2 26.3.1", "known_error": "We have no test on the edges of a gap that may lie between d levels, whose masses depend strongly on the functional."}, "notes": ["The layers lie in the bc plane.", "A carrier's mass is the harmonic mean over directions.", "The distance to the next band is the least at one k-point, among the states within 0.1 eV of the edge.", "Spin–orbit coupling on its heavy atoms can change the masses markedly.", "Coordinates of k are in the reciprocal axes of the conventional cell.", "The remaining notes are on the crystal's structure and ground state.", "With spin–orbit coupling a gap in r²SCAN+rVV10 is usually too narrow, so it needn't be nearer the real one than the gap without."], "caution": "Some of these results are doubtful; see the notes after them.", "values": {"electron_mass_mₑ": 0.49, "electron_masses_by_direction_mₑ": {"at 9° from c": 0.21, "along b": 1.1, "at 9° from the normal to the bc plane": 1.8}, "electron_mass_within_layers_mₑ": 0.36, "electron_density_of_states_mass_mₑ": 0.77, "effective_density_of_conduction_states_at_300_K_per_cm3": 1.7e+19, "conduction_bottom_at": "zone-boundary point k = (1, 0, −0.5)", "distance_to_the_next_conduction_band_eV": 0.64, "hole_mass_mₑ": 1.4, "hole_masses_by_direction_mₑ": {"along b": 0.8, "at 4° from a": 1.8, "at 4° from the normal to the ab plane": 3.3}, "hole_mass_within_layers_mₑ": 1.3, "hole_density_of_states_mass_mₑ": 4.5, "effective_density_of_valence_states_at_300_K_per_cm3": 2.4e+20, "valence_top_at": "zone-boundary point k = (1, 0, −0.5)", "distance_to_the_next_valence_band_eV": 0.15}, "structure": {"cell": {"a": 13.778, "b": 3.531, "c": 6.424, "beta": 119.65}, "sites": [["Rh", "2a", 0, 0, 0], ["Rh", "2a", 0.4955, 0, 0.4541], ["S", "2a", 0.5935, 0, 0.2535], ["S", "2a", 0.8975, 0, 0.1983], ["I", "2a", 0.134, 0, 0.7981], ["Br", "2a", 0.375, 0, 0.6707]], "relaxed_in": "r²SCAN+rVV10", "starting_structure": "a calculated one from the Open Quantum Materials Database"}, "ground_state": {"method": "r²SCAN+rVV10", "program": "dft", "energy_above_hull_meV_per_atom": 65, "magnetic_order": "none"}, "notes_on_the_results": {"notes": ["HSE06 puts the valence top near k = (0.95, 0.04, −0.48), so the holes' masses may differ from these.", "The gap of these bands, 0.82 eV, is well under HSE06's with spin–orbit coupling, 1.38, but HSE06 can overstate the gaps of such compounds, so either may be the nearer.", "The remaining notes are on the crystal's structure and ground state.", "In our tests on compounds of Rh, Ir, Pd, Pt or Au with oxygen or a halogen, so narrow a gap in r²SCAN+rVV10 was typically 45 to 65% narrower than HSE06's, which may itself be too wide."]}, "run_times": {"this_property": ["r²SCAN+rVV10 single point with band energies, 2 runs (6 atoms, 200 k-points): 16 s (bands at 112 k-points) and 18 s (bands at 1 k-point) on 4 vCPUs (Intel Xeon).", "r²SCAN+rVV10 single point with band energies, 4 runs (6 atoms, 200 k-points): from 10 s (bands at 278 k-points) to 16 s (bands at 320 k-points) on 16 vCPUs (Intel Xeon), summing to 51 s.", "BoltzTraP2, band interpolation and Boltzmann transport (6 atoms, 5 bands, 621 irreducible k-points): 8 s on 4 vCPUs (Intel Xeon).", "Together these used 16 vCPU-minutes."]}}